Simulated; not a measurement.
{"formula": "SbPO2F6", "space_group": "P-1", "property": "spin–orbit splittings at the band edges", "method": {"name": "r²SCAN with spin–orbit coupling", "program": "dft", "known_error": "In our tests on 11 semiconductors with no atom heavier than tellurium, r²SCAN's split-off energies were typically 5% under the measured ones (in Carrier and Wei, arXiv:cond-mat/0403409), while its gaps are usually too narrow, and its spin splittings have had only one test against measurement (Sakano et al., arXiv:1205.3005)."}, "notes": ["The bands, and so the gap, were made self-consistent with spin–orbit coupling, with no atom moved.", "The crystal has an inversion, which with time reversal keeps every level twofold, so no band's spins are split.", "Coordinates of k are in the reciprocal axes of the conventional cell.", "The remaining notes are on the crystal's structure and ground state.", "In a crystal of molecules, the gap in r²SCAN+rVV10 was typically 35 to 45% narrower than by G₀W₀ in our tests."], "values": {"r²SCAN_gap_without_the_coupling_eV": 5.63, "r²SCAN_gap_with_the_coupling_eV": 5.63, "valence_top_at": "near k = (0.04, −0.42, 0.1)", "conduction_bottom_at": "Γ", "valence_spin_splitting_meV": 0, "valence_spin_splitting_coefficient_α_eV_Å": 0, "conduction_spin_splitting_meV": 0, "conduction_spin_splitting_coefficient_α_eV_Å": 0}, "structure": {"cell": {"a": 5.412, "b": 7.226, "c": 7.145, "alpha": 87.62, "beta": 77.6, "gamma": 84.26}, "sites": [["Sb", "2i", 0.0843, 0.2386, 0.2496], ["P", "2i", 0.2735, 0.8032, 0.3289], ["O", "2i", 0.054, 0.7263, 0.4664], ["O", "2i", 0.2885, 0.0099, 0.3263], ["F", "2i", 0.1126, 0.5476, 0.8038], ["F", "2i", 0.1801, 0.9138, 0.7432], ["F", "2i", 0.2277, 0.1845, -0.0064], ["F", "2i", 0.2657, 0.7388, 0.1315], ["F", "2i", 0.3512, 0.3724, 0.2778], ["F", "2i", 0.4781, 0.2862, 0.6314]], "relaxed_in": "r²SCAN+rVV10", "starting_structure": "a calculated one from the Materials Project"}, "ground_state": {"method": "r²SCAN+rVV10", "program": "dft", "energy_above_hull_meV_per_atom": 0, "magnetic_order": "none"}, "notes_on_the_results": {"notes": ["Without the coupling, neither edge is a threefold level that lies clear of the other bands, so no split-off energy is given."]}, "run_times": {"this_property": ["r²SCAN single point (20 atoms, 40 k-points): 17 s on 4 vCPUs (Intel Xeon 6975P-C).", "r²SCAN single point (20 atoms, 160 k-points): 3 s on one H100 GPU.", "r²SCAN single point with band energies (20 atoms, 40 k-points, bands at 154 k-points): 17 s on 16 vCPUs (AMD EPYC).", "r²SCAN single point with band energies (20 atoms, 40 k-points, bands at 30 k-points): 15 s on 4 vCPUs (AMD EPYC 9R45).", "r²SCAN+SOC single point with band energies (20 atoms, 40 k-points, with a search for the band edges over many further k-points): 22 s on 16 vCPUs (AMD EPYC).", "Together these used 13 vCPU-minutes and 3 s of an H100."]}}